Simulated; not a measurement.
{"formula": "MgCo2Sn2", "space_group": "Pmmn", "property": "magnetic ground state among collinear orders", "method": {"name": "r²SCAN", "program": "dft", "known_error": "On metals of V to Ni other than oxides and halides in our tests, it told rightly whether a magnet has a net moment or is an antiferromagnet in 82 of 96, made strong magnets' net moments 14% too large on average, and gave moments to 13 of 22 that have no magnetic order. Its competing phases and elements may have used any of our builds. Put on one zero, their energies agreed within 0.13 meV per atom in nine of ten, but about one magnetic run in fifty ended in another state."}, "notes": ["The moments are spins alone, and a site's is that within a sphere whose radius is about 0.4 of its atom's shortest bond.", "A label such as Co1 counts that element's sites, in the structure's order.", "The values with spin–orbit coupling rest on a further run, with no atom moved and the spins started along c. All the others leave it out.", "r²SCAN puts the magnetic metals Cr, Fe and Co too low in energy beside many of their compounds, so one that has been made can seem unstable, most of all where that element is among its competing phases. r²SCAN puts grey tin, the reference for Sn, about 0.1 eV per atom too far below white tin, the metal (against the real difference in Mehl et al., arXiv:2010.07168). So a metal's formation energy can be about 0.1 eV too high for each Sn atom, as our fit to measured intermetallics also finds, with a wide scatter. That changes its energy above the hull only where elemental Sn is a competing phase.", "Plain r²SCAN's moments in the antiferromagnetic metals that we tested were about right where the measured ones are large, but 1 to 2 μB too high where those are about 2 μB or less. Plain r²SCAN also gives moments, small or large, to many metals that have no magnetic order."], "caution": "Some of these results are doubtful; see the notes after them.", "structure": {"origin_choice": 2, "cell": {"a": 4.247, "b": 4.381, "c": 9.273}, "sites": [["Mg", "2a", 0.25, 0.25, 0.1713], ["Co", "2b", 0.25, 0.75, 0.0115], ["Co", "2b", 0.25, 0.75, 0.3357], ["Sn", "2a", 0.25, 0.25, 0.4895], ["Sn", "2a", 0.25, 0.25, 0.835]], "relaxed_in": "r²SCAN", "starting_structure": "a calculated one from the Alexandria database"}, "values": {"magnetic_order": "antiferromagnetic", "kind_of_order_is_decided_in_this_method": true, "net_moment_μB_per_formula_unit": 0.0, "site_moments_μB": {"Co1": [1.27, -1.27], "Co2": [0.95, -0.95]}, "with_spin_orbit": {"sizes_of_spin_moments_μB": {"Co": {"from": 0.94, "to": 1.27}}}, "without_it_on_the_same_k_points": {"sizes_of_spin_moments_μB": {"Co": {"from": 0.94, "to": 1.27}}}, "list_of_orders": [{"order": "the ground state's order (spins opposed in all of the Co1–Co2 pairs at 2.96 Å, half of the Co1–Co1 pairs at 3.06 Å, all at 4.26 Å and all of the Co1–Co2 pairs at 6.17 Å)", "energy_meV_per_magnetic_atom": -22}, {"order": "spins opposed in all of the Co1–Co2 pairs at 2.96 Å, half of the Co1–Co1 pairs at 3.06 Å, all at 4.26 Å and none of the Co1–Co2 pairs at 6.17 Å", "energy_meV_per_magnetic_atom": -20}, {"order": "spins opposed in none of the Co1–Co2 pairs at 2.96 Å, half of the Co1–Co1 pairs at 3.06 Å, none at 4.26 Å and all of the Co1–Co2 pairs at 6.17 Å", "energy_meV_per_magnetic_atom": -20}, {"order": "parallel spins (0.3 to 1.0 μB on Co)", "energy_meV_per_magnetic_atom": 0}]}, "ground_state": {"method": "r²SCAN", "program": "dft", "energy_above_hull_meV_per_atom": 111}, "notes_on_the_results": {"notes": ["By their coarse meshes of k-points, the list's energies can be several meV off.", "Spins are opposed in all of the Co1–Co2 pairs at 3.01 Å and in half of the Co1–Co1 pairs at 3.06 Å.", "This is the lowest state found from 24 collinear starts. The list's distances and energies, per Co, are from rougher runs with fewer k-points, on the structure relaxed from parallel spins. With the two compared states relaxed and with the full k-points, this state lies 28 meV per Co below parallel spins. The list leaves out further states, from −17.7 up.", "In its magnetic order, a distortion strains the crystal by up to 0.8%, which is averaged out in the structure that is given."]}}